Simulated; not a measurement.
{"formula": "Ba3GeI2", "space_group": "Fddd", "property": "spin–orbit splittings at the band edges", "method": {"name": "r²SCAN with spin–orbit coupling", "program": "dft", "known_error": "In our tests on 11 semiconductors with no atom heavier than tellurium, r²SCAN's split-off energies were typically 5% under the measured ones (in Carrier and Wei, arXiv:cond-mat/0403409), while its gaps are usually too narrow, and its spin splittings have had only one test against measurement (Sakano et al., arXiv:1205.3005)."}, "notes": ["The bands, and so the gap, were made self-consistent with spin–orbit coupling, with no atom moved.", "The crystal has an inversion, which with time reversal keeps every level twofold, so no band's spins are split.", "Coordinates of k are in the reciprocal axes of the conventional cell."], "caution": "The crystal's structure or ground state is in some doubt; see the notes after the results.", "structure": {"origin_choice": 2, "cell": {"a": 10.041, "b": 14.045, "c": 29.536}, "sites": [["Ba", "16e", 0.3351, 0.125, 0.125], ["Ba", "32h", 0.1101, 0.3572, 0.2157], ["Ge", "16g", 0.125, 0.125, 0.0408], ["I", "16g", 0.125, 0.125, 0.3789], ["I", "16g", 0.125, 0.125, 0.5479]], "relaxed_in": "r²SCAN+rVV10", "starting_structure": "a measured one from the Crystallography Open Database"}, "values": {"r²SCAN_gap_without_the_coupling_eV": 0.32, "r²SCAN_gap_with_the_coupling_eV": 0.32, "valence_top_at": "Γ", "conduction_bottom_at": "near k = (0, 0.96, 0)", "valence_spin_splitting_meV": 0, "valence_spin_splitting_coefficient_α_eV_Å": 0, "conduction_spin_splitting_meV": 0, "conduction_spin_splitting_coefficient_α_eV_Å": 0}, "ground_state": {"method": "r²SCAN+rVV10", "program": "dft", "energy_above_hull_meV_per_atom": 0, "magnetic_order": "none"}, "notes_on_the_results": {"notes": ["Without the coupling, neither edge is a threefold level that lies clear of the other bands, so no split-off energy is given.", "The remaining notes are on the crystal's structure and ground state.", "The ground state's band edges weren't searched for again with spin–orbit coupling, so its gap with that may be too wide.", "In r²SCAN+rVV10, a gap as narrow as this crystal's is often half the real one, or less."]}, "run_times": {"this_property": ["r²SCAN single point (24 atoms, 15 k-points): 19 s on 4 vCPUs (Intel Xeon).", "r²SCAN single point (24 atoms, 48 k-points): 17 s on 16 vCPUs (AMD EPYC).", "r²SCAN single point with band energies, 3 runs (24 atoms, 32 k-points): from 20 s (bands at 10 k-points) to 45 s (bands at 53 k-points) on 16 vCPUs (AMD EPYC), summing to 95 s.", "r²SCAN+SOC single point with band energies (24 atoms, 25 k-points, with a search for the band edges over many further k-points): 74 s on 16 vCPUs (AMD EPYC).", "Together these used 51 vCPU-minutes."]}}